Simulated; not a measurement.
{"formula": "Na3Li(SO4)2·6H2O", "space_group": "R3c", "property": "relaxed structure and ground state", "method": {"name": "vdW-DF-cx", "program": "VASP 6.6.1", "in_general": "The crystal is relaxed with density functional theory in VASP, a plane-wave PAW code, using vdW-DF-cx, a nonlocal van der Waals functional, with spin. DFT starts from a learned potential's guess (PET-MAD or PET-OMat) where that lies near the starting structure, and from the starting structure too where the guess goes far. A few collinear magnetic orders are tried wherever a moment survives, and the relaxation keeps the starting symmetry unless such an order lowers it. All this is at 0 K, for perfectly ordered crystals, without zero-point energy, spin–orbit coupling or a Hubbard U. VASP gives the energies, forces and stresses, and our own optimiser moves the atoms and the cell, with the stress corrected for the finite cutoff."}, "values": {"volume_Å3_per_atom": 9.82, "density_g_per_cm3": 1.99, "formation_energy_eV_per_atom": -1.407, "band_gap_eV": 5.41, "least_direct_gap_eV": 5.41, "magnetic_order": "none"}, "structure": {"cell": {"a": 8.455, "c": 30.436}, "sites": [["Na", "18b", 0.0273, 0.2638, 0], ["Li", "6a", 0, 0, 0.2596], ["H", "18b", -0.0008, 0.3208, 0.8751], ["H", "18b", 0.035, 0.4345, 0.4577], ["H", "18b", 0.1013, 0.3371, 0.4244], ["H", "18b", 0.149, 0.4581, 0.2396], ["S", "6a", 0, 0, 0.1478], ["S", "6a", 0, 0, 0.3989], ["O", "6a", 0, 0, 0.1959], ["O", "6a", 0, 0, 0.4478], ["O", "18b", 0.0652, 0.1897, 0.3819], ["O", "18b", 0.119, 0.4282, 0.2081], ["O", "18b", 0.1438, 0.427, 0.449], ["O", "18b", 0.1873, 0.4854, 0.2971]], "relaxed_in": "vdW-DF-cx", "starting_structure": "a calculated one from the Open Quantum Materials Database", "before_relaxation": {"space_group": "R3c", "cell": {"a": 8.251, "c": 29.656}, "sites": [["Na", "18b", 0.03, 0.2608, 0], ["Li", "6a", 0, 0, 0.2619], ["H", "18b", 0.0055, 0.3261, 0.8746], ["H", "18b", 0.0327, 0.4371, 0.4593], ["H", "18b", 0.0995, 0.3383, 0.4242], ["H", "18b", 0.1503, 0.4543, 0.2407], ["S", "6a", 0, 0, 0.1489], ["S", "6a", 0, 0, 0.3978], ["O", "6a", 0, 0, 0.198], ["O", "6a", 0, 0, 0.4479], ["O", "18b", 0.0655, 0.1936, 0.3806], ["O", "18b", 0.121, 0.4247, 0.2082], ["O", "18b", 0.1422, 0.4257, 0.4503], ["O", "18b", 0.1828, 0.4827, 0.2978]]}}, "notes_on_the_results": {"notes": ["Relaxed Na₃Li(SO₄)₂·6H₂O: space group R3c, 64 atoms in the primitive cell, 9.82 Å³ per atom, 1.99 g/cm³", "Neighbours: Na has 6 O at 2.38 to 2.65 Å [NaO₆ octahedron, uneven bonds, angles 77 to 104°]. Li has 4 O (1 at 1.94 and 3 at 1.98 Å) [LiO₄ tetrahedron]. H1, H2 and H4 have 1 O at 0.99 Å, and face 1 O at 1.77 to 1.89 Å (O–H···O 164 to 174°). H3 has 1 O at 1.00 Å, and faces 1 O at 1.71 Å (O–H···O 170°). S1 and S2 have 4 O at 1.47 to 1.50 Å. O1 has 1 S at 1.47 Å and 1 Li at 1.94 Å. O2 has 1 S at 1.49 Å and 3 Na at 2.65 Å. O3 and O6 have 1 S at 1.50 Å and 1 Na at 2.38 to 2.53 Å. O4 has 2 H at 0.99 Å (104° apart) and 2 Na at 2.39 Å (Na–O–Na 101°). O5 has 2 H at 0.99 and 1.00 Å (105° apart), 1 Li at 1.98 Å and 1 Na at 2.45 Å. The shortest Na–Na distance is 3.68 Å and Na–Li 3.81 Å.", "Formation energy: −1.407 eV per atom, from bcc Na (space group Im-3m), bcc Li (space group Im-3m), H₂ molecules, orthorhombic S₈ (space group Fddd) and O₂ molecules.", "Magnetism: no moments survive from a start with parallel spins.", "Band gap (vdW-DF-cx): 5.41 eV, direct, at Γ."]}, "run_times": {"this_calculation": ["The learned potential PET-MAD, first guess at the structure, which DFT may not use (64 atoms): 16 s on 4 vCPUs (Intel Xeon).", "VASP, vdW-DF-cx single point, 2 runs (64 atoms): 2.2 min (16 k-points, spin-polarised, light settings) and 3.7 min (36 k-points) on 32 vCPUs (Intel Xeon).", "The learned potential PET-OMat, finite-difference Hessian to precondition DFT's relaxation (64 atoms): 20 s on 4 vCPUs (Intel Xeon).", "VASP, vdW-DF-cx relaxation (64 atoms, 16 k-points, 6 steps): 10 min on 32 vCPUs (Intel Xeon).", "VASP, vdW-DF-cx single point with band energies, 2 runs (64 atoms, 16 k-points): 2.5 min (bands at 4 k-points) and 6.2 min (bands at 30 k-points) on 32 vCPUs.", "Together these used 13 vCPU-hours."]}}